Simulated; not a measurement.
{"formula": "CaCrAs2", "space_group": "R-3m", "property": "Bader charges", "method": {"name": "r²SCAN, with Bader's analysis of the density", "program": "our DFT code", "known_error": "In our tests on over 100 crystals, our DFT code's and VASP's mean charges of an element differed by 0.01 e in the median, and by about 0.3 e at most, in perchlorates, where our DFT code's match a calculation with all the electrons."}, "notes": ["A Bader charge is not an oxidation state: in a salt it's usually smaller, and in an alloy it also counts how the atoms share the space.", "Our own script averages the atoms' charges, and gives any maximum of the density on a bond between two like atoms of a non-metal or metalloid to those atoms.", "Electrons between the atoms, as in an electride, count as an atom's unless the density has a maximum there.", "The remaining notes are on the crystal's structure and ground state.", "r²SCAN puts the magnetic metals Cr, Fe and Co too low in energy beside many of their compounds, so one that has been made can seem unstable, most of all where that element is among its competing phases.", "r²SCAN can give a metal moments that are too large, or that the real one lacks, and can choose the wrong order."], "caution": "The crystal's structure or ground state is in some doubt; see the notes after the results.", "structure": {"cell": {"a": 3.867, "c": 19.146}, "sites": [["Ca", "3a", 0, 0, 0], ["Cr", "3b", 0, 0, 0.5], ["As", "6c", 0, 0, 0.2328]], "relaxed_in": "r²SCAN", "starting_structure": "a calculated one from the Alexandria database"}, "values": {"mean_charges_e": {"Ca": 1.4, "Cr": 1.0, "As": -1.2}, "mean_basin_volumes_Å3": {"Ca": 13.7, "Cr": 11.8, "As": 28.6}}, "ground_state": {"method": "r²SCAN", "program": "our DFT code", "energy_above_hull_meV_per_atom": 77, "magnetic_order": "antiferromagnetic", "kind_of_order_is_decided_in_this_method": false}, "notes_on_the_results": {"notes": ["The remaining notes are on the crystal's structure and ground state.", "The magnetic order is undecided, since the lowest states are too close to rank with confidence."]}, "run_times": {"this_property": ["Our DFT code, r²SCAN single point with Bader charges (8 atoms, 1,568 k-points, spin-polarised): 32 s on 16 vCPUs (Intel Xeon)."]}}